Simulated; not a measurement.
{"formula": "C15H14N4O", "space_group": "P2_1", "property": "spin–orbit splittings at the band edges", "method": {"name": "r²SCAN with spin–orbit coupling", "program": "dft", "known_error": "In our tests on 11 semiconductors with no atom heavier than tellurium, r²SCAN's split-off energies were typically 5% under the measured ones (in Carrier and Wei, arXiv:cond-mat/0403409), while its gaps are usually too narrow, and its spin splittings have had only one test against measurement (Sakano et al., arXiv:1205.3005)."}, "notes": ["The bands, and so the gap, were made self-consistent with spin–orbit coupling, with no atom moved.", "Coordinates of k are in the reciprocal axes of the conventional cell.", "The remaining notes are on the crystal's structure and ground state.", "In a crystal of molecules, the gap in r²SCAN+rVV10 was typically 35 to 45% narrower than by G₀W₀ in our tests."], "caution": "The crystal's structure or ground state is in some doubt; see the notes after the results.", "structure": {"cell": {"a": 8.621, "b": 9.027, "c": 8.956, "beta": 110.04}, "sites": [["C", "2a", -0.0517, -0.0017, 0.6194], ["C", "2a", 0.0949, 0.5, 0.9902], ["C", "2a", 0.0047, 0.4636, 0.8349], ["C", "2a", 0.1223, 0.9009, -0.0738], ["C", "2a", 0.0312, 0.4698, 0.1111], ["C", "2a", 0.1497, 0.8925, 0.2063], ["C", "2a", 0.2098, 0.8631, 0.0822], ["C", "2a", 0.2329, 0.8548, 0.372], ["C", "2a", 0.3244, 0.2578, 0.7527], ["C", "2a", 0.3784, 0.7862, 0.4402], ["C", "2a", 0.4028, 0.3426, 0.6739], ["C", "2a", 0.3959, 0.1936, 0.1565], ["C", "2a", 0.3997, 0.2208, 0.3085], ["C", "2a", 0.5073, 0.6114, 0.3024], ["C", "2a", 0.4383, 0.702, 0.8342], ["H", "2a", -0.1336, 0.0567, 0.5162], ["H", "2a", 0.1763, 0.8793, 0.8357], ["H", "2a", 0.3295, 0.8129, 0.1064], ["H", "2a", 0.0541, 0.4912, 0.7418], ["H", "2a", -0.0418, 0.8815, 0.5905], ["H", "2a", -0.0711, 0.5484, 0.3427], ["H", "2a", 0.2142, 0.5532, 0.0206], ["H", "2a", 0.1677, 0.8815, 0.453], ["H", "2a", 0.2312, 0.2919, 0.8009], ["H", "2a", 0.2893, 0.1673, 0.0547], ["H", "2a", 0.3963, 0.4581, 0.6424], ["H", "2a", 0.3031, 0.2264, 0.359], ["H", "2a", 0.4325, 0.5182, 0.3114], ["H", "2a", 0.3885, 0.6836, -0.0722], ["O", "2a", 0.1244, 0.5124, 0.26], ["N", "2a", 0.3373, 0.7327, 0.6878], ["N", "2a", 0.3814, 0.1143, 0.7672], ["N", "2a", 0.4384, 0.7442, 0.6012], ["N", "2a", 0.4889, 0.7479, 0.3611]], "relaxed_in": "r²SCAN+rVV10", "starting_structure": "a measured one from the Crystallography Open Database"}, "values": {"r²SCAN_gap_without_the_coupling_eV": 2.66, "r²SCAN_gap_with_the_coupling_eV": 2.66, "valence_top_at": "Γ", "conduction_bottom_at": "zone-boundary point k = (0.5, 0, 0)", "valence_spin_splitting_meV": 0, "valence_spin_splitting_coefficient_α_eV_Å": "under 0.05", "conduction_spin_splitting_meV": 0, "conduction_spin_splitting_coefficient_α_eV_Å": "under 0.05"}, "ground_state": {"method": "r²SCAN+rVV10", "program": "dft", "energy_above_hull_meV_per_atom": 270, "magnetic_order": "none"}, "notes_on_the_results": {"notes": ["Without the coupling, neither edge is a threefold level that lies clear of the other bands, so no split-off energy is given.", "Spins at the valence edge: the band's two branches lie within 1 meV of each other. Near Γ they have no splitting that is linear in k, or one with a coefficient under 0.05 eV Å.", "Spins at the conduction edge: the band's two branches lie within 1 meV of each other. Near the zone-boundary point k = (0.5, 0, 0) they have no splitting that is linear in k, or one with a coefficient under 0.05 eV Å.", "The remaining notes are on the crystal's structure and ground state.", "The crystal's relaxation moved far from the starting structure.", "Its cell's a ends 17% longer than in the measured structure from which it began, which is beyond the usual error."]}, "run_times": {"this_property": ["r²SCAN single point, 2 runs (68 atoms): 9 s (16 k-points) and 20 s (60 k-points) on 16 vCPUs (AMD EPYC).", "r²SCAN single point with band energies, 2 runs (68 atoms, 16 k-points): 12 s (bands at 20 k-points) and 98 s (bands at 69 k-points) on 16 vCPUs.", "r²SCAN+SOC single point with band energies (68 atoms, 16 k-points, with a search for the band edges over many further k-points): 1.8 min on 16 vCPUs (AMD EPYC).", "Together these used 66 vCPU-minutes."]}}